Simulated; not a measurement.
{"formula": "LaAu4Zn9", "space_group": "I4/mcm", "property": "orbital make-up of the electronic states", "method": {"name": "r²SCAN, with Löwdin's projections of the states", "program": "our DFT code", "known_error": "In our tests on 61 crystals, our DFT code and VASP agreed within 0.05 eV on a centre and 1 point on a share nine times in ten, but another choice of orbitals often changes a share by 10 to 60% of itself, and typically moves a centre by 0.1 eV, or by 0.3 for an early metal's d and 0.7 for a metal's p."}, "notes": ["Our DFT code projects the states on free atoms' orbitals, made orthogonal by Löwdin's method, and our own script averages over energy, so counts and shares are approximate.", "A shell's centre is the mean energy of the middle 80% of its filled states, over all its element's atoms, and its marks are the means around their 10% and 90% points. Its count includes its share of the bonds, so a formally empty shell has one too.", "In our tests against measurement (in arXiv:1505.05245 and arXiv:2007.11150), r²SCAN put the d states of Zn and Cd 1.6 to 3.2 eV too high.", "Energies are from the Fermi level, and states are counted down to −12 eV, or −17 for La 5d and Zn 3d. A shell may have gaps between its marks, so its centre is a mean and needn't be a level. Weight in a distant band can pull a mark far out, and the centre too.", "Densities of states are of both spins, and are converged to about 5%, except beside narrow peaks and in dips. Those at the Fermi level are averaged over about 0.1 eV, so beside a steep edge they take in its tail.", "The d shell of La is wide enough to take in part of the neighbours' states, so its weight in the filled states and at the Fermi level can be too high.", "The f shell of La is empty in the free atom, so its count is mixed in from other states, and its weight in the filled states and at the Fermi level depends much on the projection.", "These states are calculated without spin–orbit coupling, which would split Au 5d."], "caution": "Some of these results are doubtful; see the notes after them.", "values": {"filled_shells": {"La 5d": {"electrons_per_atom": 2.6, "centre_eV": -2.18, "lower_mark_eV": -6.6, "upper_mark_eV": -0.2}, "La 4f": {"electrons_per_atom": 0.2, "centre_eV": -1.55, "lower_mark_eV": -5.4, "upper_mark_eV": -0.1}, "Au 5d": {"electrons_per_atom": 9.7, "centre_eV": -5.06, "lower_mark_eV": -7.1, "upper_mark_eV": -3.8}, "Zn 3d": {"electrons_per_atom": 10.0, "centre_eV": -7.59, "lower_mark_eV": -8.3, "upper_mark_eV": -6.7}}, "states_at_the_fermi_level_per_eV_per_atom": 0.35, "mean_states_per_eV_per_atom_in_ranges_from_the_fermi_level": {"−1.5 to 0 eV": 0.36, "−0.3 to 0 eV": 0.42, "0 to 0.3 eV": 0.3, "0 to 1.5 eV": 0.23}, "shares_at_the_fermi_level_percent": {"La 5d": 22, "Au 5d": 5, "La 4f": 3, "Zn 3d": 1, "the rest": 69}, "states_at_the_fermi_level_per_eV_per_atom_of_its_element": {"La 5d": 1.07, "La 4f": 0.14, "Au 5d": 0.064, "Zn 3d": 0.006}}, "structure": {"cell": {"a": 8.65, "c": 12.531}, "sites": [["La", "4a", 0, 0, 0.25], ["Au", "16l", 0.1785, 0.6785, 0.1239], ["Zn", "4d", 0, 0.5, 0], ["Zn", "16k", 0.0633, 0.1973, 0], ["Zn", "16l", 0.1185, 0.6185, 0.3218]], "relaxed_in": "r²SCAN", "starting_structure": "a guess, made by putting other elements into another crystal's structure, and relaxing or resizing it with learned potentials"}, "ground_state": {"method": "r²SCAN", "program": "our DFT code", "energy_above_hull_meV_per_atom": 0, "magnetic_order": "none"}, "notes_on_the_results": {"notes": ["Within 1.5 eV of the Fermi level the density of states, per eV and atom and averaged over about 0.1 eV, is highest (0.60) at the upper end of that range. Within 1.5 eV of the Fermi level it is lowest (0.11) at +0.85 eV.", "The rest of the states lies in shells that aren't named, such as most elements' outer s, or in no orbital, as between the atoms. At the Fermi level it is so large that the named shells are a poor description. Most metals' empty p shells aren't projected on, so their neighbours' counts and shares take in part of that weight."]}, "run_times": {"this_property": ["Our DFT code, r²SCAN single point with density of states (28 atoms, 6×6×6 k-mesh, 11×11×11 k-mesh for the density of states): 2.6 min on 16 vCPUs (Intel Xeon)."]}}